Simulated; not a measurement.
{"formula": "SrCoRhO6", "space_group": "P1", "property": "band gap and magnetic moments under pressure", "method": {"name": "r²SCAN+U (U = 2.3 eV on Co), from cells of slightly less and more volume with the shape and atoms relaxed, at 0 K", "program": "dft", "known_error": "In our tests of r²SCAN on nine mostly stiff crystals without moments, the gap's dE/d ln V was on average 1.0 eV from the measured one and its dE/dP 7 meV per GPa, though a soft crystal's error per GPa can be many times that, and those tests say nothing of a magnet's slopes."}, "notes": ["The remaining notes are on the crystal's structure and ground state.", "The crystal's structure is within 0.1 Å of space group P312.", "r²SCAN+U can choose the wrong magnetic order, or give one to a crystal that really has none.", "With a U, an order of the d orbitals can distort a crystal far more than it really does."], "caution": "Some of these results are doubtful; see the notes after them.", "structure": {"cell": {"a": 4.968, "b": 5, "c": 5.41, "alpha": 89.95, "beta": 89.7, "gamma": 60.62}, "sites": [["Sr", "1a", 0, 0, 0], ["Co", "1a", 0.3296, 0.3277, 0.5007], ["Rh", "1a", 0.6657, 0.668, 0.5013], ["O", "1a", 0.0058, 0.6203, 0.3051], ["O", "1a", 0.0125, 0.3715, 0.6956], ["O", "1a", 0.3682, 0.0161, 0.3084], ["O", "1a", 0.3686, 0.6195, 0.6917], ["O", "1a", 0.6184, 0.0045, 0.6989], ["O", "1a", 0.6242, 0.3675, 0.3116]], "relaxed_in": "r²SCAN+U (U = 2.3 eV on Co)", "starting_structure": "a calculated one from the Alexandria database"}, "values": {"gap_slope_with_pressure_meV_per_GPa": -9.2, "gap_slope_with_log_volume_eV": 0.95, "least_direct_gap_slope_with_log_volume_eV": 0.95, "log_moment_slope_with_log_volume": 0.27, "hydrostatic_bulk_modulus_GPa": 103}, "ground_state": {"method": "r²SCAN+U", "program": "dft", "energy_above_hull_meV_per_atom": 84, "band_gap_eV": 0.61, "magnetic_order": "antiferromagnetic"}, "notes_on_the_results": {"notes": ["With 2% less and more volume (steps of 0.02 in ln V), and the shape and atoms relaxed, in the same magnetic order, the pressure changes by +2.14 and −1.96 GPa, which is a bulk modulus of 103 GPa. Each 1% of volume changes a by 0.21%, b by 0.17% and c by 0.61%, and the angles too.", "The r²SCAN+U gap changes by −20 meV when squeezed and by +17 meV when stretched, so dE/d ln V is 0.95 eV and dE/dP is −9.2 meV per GPa.", "The gap stays direct, so the least direct gap has nearly the same slope.", "The integral of the spin density's size, which is 0.43 μB per atom, changes by −0.56% when squeezed and by +0.53% when stretched, so d ln m/d ln V is 0.27.", "A slope of under 1 eV in the volume is within the method's error, so even its sign is unsure.", "The remaining notes are on the crystal's structure and ground state.", "The crystal's relaxation began in space group P312 with 9 atoms in the primitive cell, and didn't keep that symmetry.", "The crystal has moments on Rh, which has no U, and in our tests on such compounds the gap in r²SCAN+U was typically a third of HSE06's.", "The ground state leaves out spin–orbit coupling, which is strong on Rh, and can change or remove the moments, and with them the order and any gap."]}, "run_times": {"this_property": ["r²SCAN+U relaxation in a fixed cell, 9 runs (18 atoms, 200 k-points, spin-polarised): from 71 s (2 steps) to 3.9 min (6 steps) on 16 vCPUs, summing to 25 min.", "r²SCAN+U single point with band energies, 3 runs (18 atoms, 200 k-points, bands at 76 k-points, spin-polarised): 37 to 52 s each on 16 vCPUs (AMD EPYC), summing to 2.2 min.", "Together these used 7.2 vCPU-hours."]}}